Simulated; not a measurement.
{"material": "AlN with Zn on 8.33% of the cation sites and Zr on 8.33% of the cation sites, as a (0001) film at 0% biaxial strain", "wanted": "its permittivity, stiffness and piezoelectric constants", "series": ["AlN with 4 X on cation sites and 4 Zr on cation sites, in a cell of 48 formula units, as a film at 0% strain: the element X changes", "AlN with 4 Zn on cation sites and 4 X on cation sites, in a cell of 48 formula units, as a film at 0% strain: the element X changes", "AlN with n Zn on cation sites and n Zr on cation sites, in a cell of 48 formula units, as a film at 0% strain: the number n changes", "AlN with 4 Zn on cation sites and 4 Zr on cation sites, in a cell of 48 formula units, as a film: the strain changes"], "method": "Plane-wave PAW DFT in our DFT code, at 0 K, in a neutral periodic cell of 48 formula units, Al40Zn4Zr4N48, with a smooth cutoff centred at 570 eV (510 in HSE06). Structures were searched with the learned potential PET-MAD, and relaxed on the forces of r²SCAN+rVV10. The cations are in one fixed quasi-random arrangement. The film is a bulk cell with no surfaces, whose plane is held at this strain from the same composition's stress-free wurtzite phase (positive is tensile). Its height is free. Values in r²SCAN, PBEsol and LDA are each relaxed again in that functional, on its own lattice. Gaps are between the last filled and the first empty level on four k-points that include Γ, after a search for lower electronic states, and HSE06's are on the r²SCAN+rVV10 structures. Optical permittivities and Born charges are by perturbation theory, on k-points that our DFT code refines. The ions' harmonic response, the stiffness and the Berry phases are by finite differences on the k-point (¼, ¼, ¼).", "definitions": "Permittivities are relative and at fixed strain, stiffnesses are at fixed field, and piezoelectric constants are the proper ones. All are those of one domain, with no part from moving walls, hopping defects or a change of phase. Axis 3 is c, from a cation to the anion that it bonds along c, and the tensors are averaged about it. d33f = e33/C33 and e31f = e31 − e33·C13/C33 are a clamped film's, kt² = e33²/(e33² + ε₀·ε33·C33), and the sound speed is the longitudinal one at open circuit. Stiffnesses are the slopes of the stress in the strained state, and C13 is that of σ3. The effective polar frequency is that at which one vibration with all the Born charges' strength would give the ions' part of the permittivity. The shifts are means along axis 3, for a field or a strain along it, and linearity is tested only there. Coordinations are Hoppe's effective ones.", "known_errors": ["Mean errors of r²SCAN+rVV10 against measurements at room temperature, with marks that were set beforehand: undoped wurtzites' stiffness, 5% on 15 values (mark 10%); undoped wurtzites' piezoelectric constants, 17% on 6 values (mark 20%); undoped wurtzites' static permittivity, 8% on 5 values (mark 15%); AlScN's stiffness, 5% on 14 values (mark 10%) and 8% on 6 changes with doping (mark 50%); AlScN's piezoelectric constants e, 10% on 11 values (mark 20%) and 22% on 2 changes with doping (mark 50%); AlScN's piezoelectric constants d, 13% on 7 values (mark 30%); d33 in wurtzite alloys other than AlScN, 57% on 4 values (mark 30%), which misses; their gain in d33, 37% on 6 changes with doping (mark 50%); AlN alloys' coupling, 36% on 7 values (mark 30%) and 65% on 2 changes with doping (mark 50%), which misses; AlN alloys' sound speed, 6% on 5 values (mark 7%) and 20% on 3 changes with doping (mark 50%); AlN alloys' static permittivity, 19% on 8 values (mark 20%); wurtzites' optical permittivity, 12% on 11 values (mark 10%) and 37% on 5 changes with doping (mark 50%), which misses.", "For AlN and its alloys alone, the sizes were off by these amounts: static permittivity −35 to +15% (9 values); constants e −13 to +24% (14 values); constants d −22 to +28% (9 values); coupling −4 to +94% (7 values); stiffness −16 to +14% (19 values); optical permittivity −6 to −3% (3 values).", "Most alloys' measured values are films' or resonators', and laboratories differ by up to about half, so that error may not all be the method's. Strained films, GaN's piezoelectric constants and hosts other than AlN, GaN and ZnO weren't checked against measurements.", "Against denser k-meshes, in three alloys, the semilocal permittivities, stiffnesses and e33 moved by 0.2% at most, and the shears' e by under 2%.", "In 8 polar cells VASP, along our DFT code's patterns of shifts, differed on average by 12.6% in the ions' part of ε33, 1.2% in e33 and 0.3% in C33.", "In 12 nitride alloys, the standard deviation between two or three quasi-random arrangements was 0 to 8% in e33, 1 to 12% in d33f and 0 to 5% in ε33."], "phases": {"wurtzite": {"static_permittivity_33": {"r²SCAN+rVV10": 11.69, "r²SCAN": 11.76, "PBEsol": 12.59, "LDA": 12.23}, "static_permittivity_11": {"r²SCAN+rVV10": 8.84, "r²SCAN": 8.87, "PBEsol": 9.39, "LDA": 9.18}, "optical_permittivity_33": {"r²SCAN+rVV10": 4.97, "r²SCAN": 4.95, "PBEsol": 5.46, "LDA": 5.36}, "optical_permittivity_11": {"r²SCAN+rVV10": 4.7, "r²SCAN": 4.68, "PBEsol": 5.12, "LDA": 5.04}, "e33_C_per_m2": {"r²SCAN+rVV10": 1.76, "r²SCAN": 1.7, "PBEsol": 1.87, "LDA": 1.95}, "e31_C_per_m2": {"r²SCAN+rVV10": -0.66, "r²SCAN": -0.64, "PBEsol": -0.7, "LDA": -0.73}, "e15_C_per_m2": {"r²SCAN+rVV10": -0.33, "r²SCAN": -0.32, "PBEsol": -0.35, "LDA": -0.37}, "d33f_pm_per_V": {"r²SCAN+rVV10": 5.46, "r²SCAN": 5.27, "PBEsol": 6.3, "LDA": 6.28}, "e31f_C_per_m2": {"r²SCAN+rVV10": -1.29, "r²SCAN": -1.23, "PBEsol": -1.42, "LDA": -1.5}, "thickness_coupling_kt2_percent": {"r²SCAN+rVV10": 8.5, "r²SCAN": 7.9, "PBEsol": 9.5, "LDA": 10.1}, "C33_GPa": {"r²SCAN+rVV10": 323, "r²SCAN": 322, "PBEsol": 296, "LDA": 310}, "C11_GPa": {"r²SCAN+rVV10": 358, "r²SCAN": 357, "PBEsol": 335, "LDA": 351}, "C12_GPa": {"r²SCAN+rVV10": 144, "r²SCAN": 141, "PBEsol": 140, "LDA": 148}, "C13_GPa": {"r²SCAN+rVV10": 116, "r²SCAN": 114, "PBEsol": 115, "LDA": 122}, "C44_GPa": {"r²SCAN+rVV10": 105, "r²SCAN": 105, "PBEsol": 96, "LDA": 99}, "sound_speed_along_c_km_per_s": {"r²SCAN+rVV10": 9.65, "r²SCAN": 9.64, "PBEsol": 9.32, "LDA": 9.45}, "gap_eV": {"r²SCAN+rVV10": 2.7, "r²SCAN": 2.72, "PBEsol": 2.34, "LDA": 2.32, "HSE06": 3.53}, "lattice_constants_A": {"r²SCAN+rVV10": [3.165, 5.012], "r²SCAN": [3.169, 5.02], "PBEsol": [3.171, 5.015], "LDA": [3.147, 4.974]}, "what_explains_them_in_r²SCAN+rVV10": {"c_over_a": 1.584, "mean_u": 0.3852, "least_and_most_buckling_of_a_column_A": [0.34, 0.65], "volume_per_cation_site_A3": 21.74, "density_g_per_cm3": 3.785, "by_element": {"Al": {"coordination": 4.0, "bond_A": 1.895, "bader_charge_e": 2.5, "born_charge_11_33_e": [2.58, 2.74], "shift_against_N_pm_per_MV_per_cm": 0.24, "shift_against_N_pm_per_percent_of_strain": 0.96}, "Zn": {"coordination": 3.9, "bond_A": 2.036, "bader_charge_e": 1.09, "born_charge_11_33_e": [1.8, 1.99], "shift_against_N_pm_per_MV_per_cm": 0.35, "shift_against_N_pm_per_percent_of_strain": 1.04}, "Zr": {"coordination": 4.0, "bond_A": 2.056, "bader_charge_e": 2.29, "born_charge_11_33_e": [3.81, 4.4], "shift_against_N_pm_per_MV_per_cm": 0.48, "shift_against_N_pm_per_percent_of_strain": 2.12}, "N": {"coordination": 3.9, "bond_A": 1.913, "bader_charge_e": -2.36, "born_charge_11_33_e": [-2.62, -2.81]}}, "mean_stress_in_the_plane_GPa": 0.0, "effective_polar_frequency_11_33_per_cm": [628, 529], "ions'_part_of_the_permittivity_33": {"linear": 6.71, "between fields of ±1 MV/cm": 6.71}, "with_the_ions_clamped": {"e33_C_per_m2": -0.53, "C33_GPa": 438}, "ions'_part_of_e33_C_per_m2": {"linear": 2.29, "between strains of ±0.5%": 2.3}}}}, "changes": {"from": "AlN with Zn on 8.33% of the cation sites and Zr on 8.33% of the cation sites, stress-free", "the wurtzite phase's static permittivity along c": {"r²SCAN+rVV10": 0.0, "r²SCAN": 0.0, "PBEsol": 0.0, "LDA": 0.0, "methods_agree_on_the_sign": "too close to tell"}, "the wurtzite phase's e33, in C/m²": {"r²SCAN+rVV10": 0.0, "r²SCAN": 0.01, "PBEsol": 0.01, "LDA": 0.01, "methods_agree_on_the_sign": "too close to tell"}, "the wurtzite phase's d33 with its plane clamped, in pm/V": {"r²SCAN+rVV10": 0.0, "r²SCAN": 0.01, "PBEsol": 0.01, "LDA": 0.01, "methods_agree_on_the_sign": "too close to tell"}, "the wurtzite phase's thickness coupling kt², in %": {"r²SCAN+rVV10": 0.0, "r²SCAN": 0.0, "PBEsol": 0.0, "LDA": 0.0, "methods_agree_on_the_sign": "too close to tell"}, "the wurtzite phase's C33, in GPa": {"r²SCAN+rVV10": 0, "r²SCAN": 0, "PBEsol": 0, "LDA": 0, "methods_agree_on_the_sign": "too close to tell"}}, "r²SCAN+rVV10_structure_of_the_wurtzite_phase": {"cell_A": [[9.494, 0.0, 0.0], [0.0, 10.963, 0.0], [0.0, 0.0, 10.024]], "fractional_positions": {"Al": "0.9992 0.9999 0.9981; 0.1656 0.2466 0.9986; 0.0020 0.1611 0.2511; 0.1654 0.4078 0.2493; 0.9994 0.9990 0.5018; 0.1639 0.2443 0.5020; 0.0001 0.1653 0.7498; 0.1632 0.4120 0.7542; 0.0053 0.5030 0.9944; 0.1601 0.7558 0.9936; 0.0021 0.6733 0.2540; 0.1637 0.9258 0.2515; 0.9974 0.5007 0.5082; 0.1625 0.7588 0.5049; 0.0004 0.6682 0.7497; 0.1658 0.9200 0.7505; 0.3329 0.0008 0.9967; 0.5011 0.2470 0.9987; 0.3319 0.1669 0.2498; 0.5006 0.4021 0.2472; 0.5033 0.2422 0.5015; 0.3340 0.1645 0.7502; 0.3326 0.4921 0.9976; 0.4993 0.7563 0.9884; 0.4995 0.9301 0.2542; 0.5010 0.7592 0.5103; 0.4992 0.9208 0.7508; 0.8324 0.2439 0.9927; 0.6659 0.1588 0.2517; 0.6688 0.9984 0.5008; 0.8335 0.2452 0.5061; 0.6651 0.1647 0.7502; 0.8345 0.4156 0.7547; 0.6622 0.4984 0.9890; 0.8381 0.7539 0.9925; 0.8369 0.9235 0.2521; 0.6718 0.4976 0.5128; 0.8367 0.7528 0.5080; 0.6686 0.6689 0.7515; 0.8343 0.9186 0.7509", "Zn": "0.3320 0.0027 0.5028; 0.5019 0.4091 0.7537; 0.3310 0.6713 0.7568; 0.6670 0.9998 0.9999", "Zr": "0.3268 0.6699 0.2265; 0.3352 0.4965 0.5008; 0.8377 0.4121 0.2424; 0.6680 0.6747 0.2471", "N": "0.9995 0.0024 0.1890; 0.1618 0.2470 0.1894; 0.9976 0.1650 0.4411; 0.1502 0.4107 0.4382; 0.9991 0.0023 0.6904; 0.1651 0.2486 0.6919; 0.0004 0.1659 0.9395; 0.1651 0.4133 0.9438; 0.0156 0.5099 0.1870; 0.1501 0.7637 0.1859; 0.9992 0.6647 0.4432; 0.1549 0.9153 0.4363; 0.0000 0.4994 0.6966; 0.1559 0.7570 0.6912; 0.0006 0.6659 0.9391; 0.1651 0.9191 0.9416; 0.3309 0.0029 0.1907; 0.5030 0.2414 0.1907; 0.3321 0.1817 0.4354; 0.5196 0.4096 0.4372; 0.3310 0.0001 0.7028; 0.4998 0.2371 0.6864; 0.3323 0.1683 0.9428; 0.4980 0.4143 0.9553; 0.3335 0.4815 0.1985; 0.5008 0.7699 0.1812; 0.3336 0.6801 0.4400; 0.5102 0.9141 0.4393; 0.3220 0.4958 0.6979; 0.5090 0.7548 0.6956; 0.3296 0.6637 0.9760; 0.4899 0.9153 0.9369; 0.6696 0.9979 0.2031; 0.8341 0.2354 0.1861; 0.6712 0.1650 0.4416; 0.8349 0.4152 0.4493; 0.6695 0.9997 0.6907; 0.8344 0.2507 0.6944; 0.6661 0.1761 0.9361; 0.8363 0.4169 0.9512; 0.6550 0.4960 0.1834; 0.8465 0.7579 0.1863; 0.6677 0.6651 0.4529; 0.8353 0.9143 0.4427; 0.6779 0.5046 0.6978; 0.8347 0.7508 0.6948; 0.6677 0.6678 0.9473; 0.8443 0.9131 0.9368"}}, "run_times": ["one phase's search with PET-MAD, and its r²SCAN+rVV10 relaxations in our DFT code, 2 runs (96 atoms): 121 to 228 s each on 8 vCPUs (AMD EPYC).", "one phase's r²SCAN+rVV10 relaxations in our DFT code as a clamped film, with starts and steps from PET-MAD (96 atoms): 139 s on 8 vCPUs (Intel Xeon).", "r²SCAN+rVV10 relaxations and responses to fields and strains, for 1 phase, in our DFT code (96 atoms): 905 s on 16 vCPUs (Intel Xeon).", "the phases relaxed again in r²SCAN, in our DFT code, with steps from PET-MAD (96 atoms): 73 s on 8 vCPUs (AMD EPYC).", "r²SCAN relaxations and responses to fields and strains, for 1 phase, in our DFT code (96 atoms): 534 s on 16 vCPUs (Intel Xeon).", "the phases relaxed again in PBEsol, in our DFT code, with steps from PET-MAD (96 atoms): 66 s on 8 vCPUs (AMD EPYC).", "PBEsol relaxations and responses to fields and strains, for 1 phase, in our DFT code (96 atoms): 271 s on 16 vCPUs (AMD EPYC).", "the phases relaxed again in LDA, in our DFT code, with steps from PET-MAD (96 atoms): 68 s on 8 vCPUs (AMD EPYC).", "LDA relaxations and responses to fields and strains, for 1 phase, in our DFT code (96 atoms): 487 s on 16 vCPUs (Intel Xeon).", "HSE06 single points in our DFT code, with a search for lower electronic states (96 atoms): 11 s on one H100."]}